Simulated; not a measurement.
{"formula": "TlC3ON3", "space_group": "C2/c", "property": "relaxed structure and formation energy", "method": {"name": "r²SCAN", "program": "our DFT code", "known_error": "On compounds other than oxides and halides in our tests, it missed measured formation enthalpies by 0.06 eV per atom and volumes by 1.6% on average. Its competing phases and elements may have used one too. Put on one zero, their energies agreed within 0.13 meV per atom in nine of ten, but about one magnetic run in fifty ended in another state."}, "notes": ["A learned potential took the relaxation's first steps, and DFT finished it. No distortion of lower symmetry was looked for, except any that an order of spins or orbitals brings, so the crystal may be unstable against one.", "The values with spin–orbit coupling rest on a further run, with no atom moved. All the others leave it out. In our tests on six compounds, our DFT code and VASP differed by 0.01 eV per atom on average in the coupling's effect on the formation energy.", "The hull is built from a list of measured and predicted phases of these elements, in the same method. Most of those were relaxed by a learned potential and then loosely by DFT, which in a few left the potential's cell as it was.", "Without spin–orbit coupling, which lowers free atoms of Tl, Pb, Bi and Po, the cohesive energy is too high.", "A label such as C1 counts that element's sites, in the structure's order.", "The formation energy is relative to hcp Tl, graphite, O₂ molecules and N₂ molecules.", "Our list of phases has no other structure of this formula, so none was compared.", "The gap in r²SCAN is typically 20 to 30% too narrow, by our tests."], "structure": {"cell": {"a": 15.444, "b": 8.208, "c": 10.583, "beta": 130.44}, "sites": [["Tl", "8f", 0.1642, 0.0604, 0.323], ["C", "8f", 0.0335, 0.2771, 0.9332], ["C", "8f", 0.0707, 0.3409, 0.6205], ["C", "8f", 0.1218, 0.4721, 0.7328], ["O", "8f", 0.0727, 0.1714, 0.4587], ["N", "8f", 0.1211, 0.2861, 0.562], ["N", "8f", 0.1198, 0.2229, 0.9822], ["N", "8f", 0.1616, 0.4173, 0.3225]], "relaxed_in": "r²SCAN", "before_relaxation": {"source": "a measured one from the Crystallography Open Database", "space_group": "C2/c", "cell": {"a": 15.535, "b": 8.24, "c": 10.535, "beta": 129.69}, "sites": [["Tl", "8f", 0.1646, 0.0619, 0.323], ["C", "8f", 0.0368, 0.2706, 0.9376], ["C", "8f", 0.0672, 0.3342, 0.6145], ["C", "8f", 0.1189, 0.4633, 0.7262], ["O", "8f", 0.068, 0.1648, 0.4549], ["N", "8f", 0.1183, 0.2762, 0.5564], ["N", "8f", 0.121, 0.2256, 0.9814], ["N", "8f", 0.1601, 0.4291, 0.3157]]}}, "values": {"formation_energy_eV_per_atom": 0.266, "energy_above_hull_meV_per_atom": 579, "cohesive_energy_eV_per_atom": 5.0, "band_gap_eV": 1.78, "gap_is_direct": true, "least_direct_gap_eV": 1.78, "density_g_per_cm3": 3.88, "volume_Å3_per_atom": 15.96, "magnetic_order": "none", "formation_energy_with_spin_orbit_eV_per_atom": 0.289, "band_gap_with_spin_orbit_eV": 1.77, "least_direct_gap_with_spin_orbit_eV": 1.77, "dimensions_of_bonding": 3, "is_polar": false, "nearest_neighbours_Å": {"C–N": 1.16, "O–N": 1.26, "Tl–O": 2.74}, "neighbours": {"Tl": "2 O at 2.74 and 2.99 Å and 3 N (1 at 2.87, 1 at 2.93 and 1 at 2.97 Å) [1 more N at 3.20 Å]", "C1 and C3": "1 N at 1.16 Å and 1 C at 1.41 Å (N–C–C 178°)", "C2": "1 N at 1.35 Å and 2 C at 1.41 Å", "O": "1 N at 1.26 Å and 2 Tl at 2.74 and 2.99 Å", "N1": "1 O at 1.26 Å, 1 C at 1.35 Å (O–N–C 117°) and 1 Tl at 2.97 Å", "N2": "1 C at 1.16 Å", "N3": "1 C at 1.16 Å and 2 Tl at 2.87 and 2.93 Å"}, "lowest_mixture_of_other_formulas": [{"formula": "N2", "space_group": "Pa-3", "share_of_atoms": 0.375, "formation_energy_eV_per_atom": -0.016, "structure_is_from": "the Materials Project"}, {"formula": "C", "share_of_atoms": 0.333}, {"formula": "Tl2CO3", "space_group": "C2/m", "share_of_atoms": 0.25, "formation_energy_eV_per_atom": -1.226, "structure_is_from": "the Materials Project"}, {"formula": "Tl", "share_of_atoms": 0.042}], "energy_above_that_mixture_meV_per_atom": 579}, "measured": ["Measured at an unlisted temperature: a = 15.535 Å, b = 8.240 Å, c = 10.535 Å and β = 129.69° (Glover et al., Inorganic Chemistry, 2009; COD 4301647). The relaxed volume is 1.6% smaller. In the measured cell, the relaxed fractional coordinates put every atom within 0.12 Å of its measured place.", "Measured: volume 16.21 Å³/atom (293 K, diffraction)."], "notes_on_the_results": {"notes": ["The relaxed crystal is itself among the listed phases, and the Materials Project or the COD lists a sample in its space group.", "No moments survive from a start with parallel spins.", "The band gap is direct, at the zone-boundary point k = (1, 0, 0). The conduction bands are as low at a point near k = (0.39, 0, 0.2), to within 0.01 eV. Here k is in the reciprocal axes of the conventional cell."]}, "run_times": {"relaxation_and_ground_state": ["The learned potential PET-MAD, first guess at the structure, which DFT may not use (32 atoms): 14 s on 4 vCPUs (AMD EPYC).", "Our DFT code, r²SCAN single point (32 atoms, 24 k-points, spin-polarised): 11 s on 16 vCPUs (AMD EPYC).", "Our DFT code, r²SCAN single point (32 atoms, 16 k-points): 11 s on 4 vCPUs (AMD EPYC).", "Our DFT code, r²SCAN relaxation, 2 runs (32 atoms): 15 s (96 k-points, 2 steps) and 22 s (24 k-points, 11 steps) on 16 vCPUs (AMD EPYC).", "Our DFT code, r²SCAN single point with band energies, 2 runs (32 atoms, 24 k-points): 6 s (bands at 6 k-points) and 18 s (bands at 63 k-points) on 16 vCPUs (AMD EPYC).", "Our DFT code, r²SCAN+SOC single point with band energies (32 atoms, 16 k-points, bands at 11 k-points): 18 s on 16 vCPUs (AMD EPYC).", "Together these used 26 vCPU-minutes."]}}